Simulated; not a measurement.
{"formula": "Er2Be2GeO7", "space_group": "P-42_1m", "property": "band gap under pressure", "method": {"name": "r²SCAN, from cells of slightly less and more volume with the shape and atoms relaxed, at 0 K", "program": "our DFT code", "known_error": "In our tests of r²SCAN on nine mostly stiff crystals without moments, the gap's dE/d ln V was on average 1.0 eV from the measured one and its dE/dP 7 meV per GPa, though a soft crystal's error per GPa can be many times that; none of those tests used our PAW files with 4f in the core."}, "notes": ["With 4f held in the core, the band edges are those of the other electrons, and the real crystal may have a 4f level between them.", "The remaining notes are on the crystal's structure and ground state.", "Er is calculated as trivalent, with its 4f electrons held in the core, so their moment and levels are left out. Its PAW file is pslibrary's, regenerated with an added f projector that was set by agreement with VASP.", "The gap in r²SCAN is usually too narrow, but the 4f levels that are left out, above all Pr's and Tb's, can really lie inside a wide gap, and make the real one narrower still."], "structure": {"cell": {"a": 7.332, "c": 4.75}, "sites": [["Er", "4e", 0.1578, 0.6578, 0.4939], ["Be", "4e", 0.3643, 0.8643, 0.0498], ["Ge", "2a", 0, 0, 0], ["O", "2c", 0, 0.5, 0.8104], ["O", "4e", 0.3577, 0.8577, 0.7177], ["O", "8f", 0.0822, 0.1706, 0.78]], "relaxed_in": "r²SCAN", "starting_structure": "a measured one from the Crystallography Open Database"}, "values": {"gap_slope_with_pressure_meV_per_GPa": 28.6, "gap_slope_with_log_volume_eV": -4.9, "least_direct_gap_slope_with_log_volume_eV": -4.9, "hydrostatic_bulk_modulus_GPa": 171}, "ground_state": {"method": "r²SCAN", "program": "our DFT code", "energy_above_hull_meV_per_atom": 0, "band_gap_eV": 5.27, "magnetic_order_without_4f_moments": "none"}, "notes_on_the_results": {"notes": ["With 2% less and more volume (steps of 0.02 in ln V), and the shape and atoms relaxed, the pressure changes by +3.57 and −3.28 GPa, which is a bulk modulus of 171 GPa. Each 1% of volume changes a by 0.32% and c by 0.36%.", "The r²SCAN gap changes by +97 meV when squeezed and by −99 meV when stretched, so dE/d ln V is −4.90 eV and dE/dP is 28.6 meV per GPa.", "The gap stays direct, so the least direct gap has nearly the same slope."]}, "run_times": {"this_property": ["Our DFT code, r²SCAN relaxation in a fixed cell, 5 runs (24 atoms, 144 k-points): from 14 s (1 step) to 33 s (4 steps) on 16 vCPUs (AMD EPYC), summing to 1.9 min.", "Our DFT code, r²SCAN single point with band energies, 2 runs (24 atoms, 48 k-points, bands at 31 k-points): 22 to 29 s each on 4 vCPUs (AMD EPYC).", "Our DFT code, r²SCAN single point with band energies (24 atoms, 45 k-points, bands at 31 k-points): 14 s on 16 vCPUs (AMD EPYC).", "Together these used 37 vCPU-minutes."]}}